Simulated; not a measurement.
{"formula": "SrAl2Ge2", "space_group": "P-3m1", "property": "core-level binding energy in X-ray photoemission", "of": {"line": "Sr 3d5/2"}, "method": {"name": "HSE06 without the valence electrons' spin–orbit coupling, with a core electron lifted to the Fermi level on one atom in a supercell of 45 atoms, and the valence electrons relaxed (ΔSCF)", "program": "dft", "known_error": "In our tests without moments, this calculation in HSE06 put 15 measured lines of elements past Ti too low by 0.4 to 2.8 eV, so only differences between one element's crystals should be set against measurements."}, "notes": ["The energies are the calculation's own, with no measured line to set their scale. In the supercell, the DFT code's search for a lower state of the electrons was off. Satellites, vibrations and surfaces are left out."], "caution": "Some of these results are doubtful; see the notes after them.", "structure": {"cell": {"a": 4.226, "c": 7.472}, "sites": [["Sr", "1a", 0, 0, 0], ["Al", "2d", "1/3", "2/3", 0.3762], ["Ge", "2d", "1/3", "2/3", 0.7265]], "relaxed_in": "r²SCAN", "starting_structure": "a calculated one from the Materials Project"}, "values": {"binding_energy_from_the_fermi_level_eV": 132.51, "counted_from": "the Fermi level"}, "ground_state": {"method": "r²SCAN", "program": "dft", "energy_above_hull_meV_per_atom": 0, "magnetic_order": "none"}, "notes_on_the_results": {"notes": ["The crystal has few states at the Fermi level, so the lifted electron may raise that level in the supercell, and the energy with it. In r²SCAN such crystals' lines lay up to 0.8 eV above those with the electron taken out.", "The same calculation in plain r²SCAN gives 133.91 eV. Part of that difference is the core's own, and alike in all of the element's crystals.", "The remaining notes are on the crystal's structure and ground state.", "Learned potentials relaxed some other structures of this formula and put them higher, and DFT didn't calculate them, so one may still be lower.", "The ground state's bands, in r²SCAN, touch or overlap only slightly, and that functional can close a real gap."]}, "run_times": {"this_property": ["HSE06 single point (5 atoms, 243 k-points): 41 s on 16 vCPUs (AMD EPYC).", "HSE06 ΔSCF core-level binding energy from a ground state and a spin-polarised core-hole run (45 atoms, 3×3×3 k-mesh): 12 min on 32 vCPUs (AMD EPYC).", "r²SCAN single point (5 atoms, 243 k-points): 5 s on 4 vCPUs (AMD EPYC).", "r²SCAN ΔSCF core-level binding energy from a ground state and a spin-polarised core-hole run (45 atoms, 3×3×3 k-mesh): 48 s on 16 vCPUs (AMD EPYC).", "Together these used 6.9 vCPU-hours."]}}